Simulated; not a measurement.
{"formula": "Sr2Sn3O8", "space_group": "P6_3mc", "property": "Bader charges", "method": {"name": "r²SCAN, with Bader's analysis of the density", "program": "our DFT code", "known_error": "In our tests on over 100 crystals, our DFT code's and VASP's mean charges of an element differed by 0.01 e in the median, and by about 0.3 e at most, in perchlorates, where our DFT code's match a calculation with all the electrons."}, "notes": ["A Bader charge is not an oxidation state: in a salt it's usually smaller, and in an alloy it also counts how the atoms share the space.", "Our own script averages the atoms' charges, and gives any maximum of the density on a bond between two like atoms of a non-metal or metalloid to those atoms.", "The values leave out spin–orbit coupling.", "The remaining notes are on the crystal's structure and ground state.", "The gap in r²SCAN is typically 20 to 30% too narrow, by our tests."], "caution": "The crystal's structure or ground state is in some doubt; see the notes after the results.", "values": {"mean_charges_e": {"Sr": 1.64, "Sn": 2.51, "O": -1.35}, "mean_basin_volumes_Å3": {"Sr": 18.9, "Sn": 10.6, "O": 16.5}}, "structure": {"cell": {"a": 6.429, "c": 11.265}, "sites": [["Sr", "2b", "1/3", "2/3", 0], ["Sr", "2b", "1/3", "2/3", 0.3971], ["Sn", "6c", 0.1644, 0.8356, 0.6816], ["O", "2a", 0, 0, 0.083], ["O", "2b", "1/3", "2/3", 0.7815], ["O", "6c", 0.1568, 0.8432, 0.2706], ["O", "6c", 0.4758, 0.5242, 0.5818]], "relaxed_in": "r²SCAN", "starting_structure": "a calculated one from the Alexandria database"}, "ground_state": {"method": "r²SCAN", "program": "our DFT code", "energy_above_hull_meV_per_atom": 126, "magnetic_order": "none"}, "notes_on_the_results": {"notes": ["The remaining notes are on the crystal's structure and ground state.", "Another structure of this formula, one built by analogy in space group C2/m, lies 106 meV per atom below the crystal."]}, "run_times": {"this_property": ["Our DFT code, r²SCAN single point with Bader charges (26 atoms, 144 k-points): 46 s on 4 vCPUs (AMD EPYC)."]}}